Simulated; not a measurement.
{"formula": "Ce7FeBr12", "space_group": "R-3", "property": "magnetic ground state among collinear orders", "method": {"name": "r²SCAN+rVV10", "program": "dft", "known_error": "On compounds of Ce, Yb and the actinides in our tests, it told rightly whether a magnet has a net moment or is an antiferromagnet in 29 of 41, and gave moments to 30 of 43 that have no magnetic order. Its competing phases and elements may have used any of our builds. Put on one zero, their energies agreed within 0.13 meV per atom in nine of ten, but about one magnetic run in fifty ended in another state."}, "notes": ["The moments are spins alone, and a site's is that within a sphere whose radius is about 0.4 of its atom's shortest bond.", "A label such as Ce1 counts that element's sites, in the structure's order.", "r²SCAN leaves the 4f electron of trivalent Ce at the Fermi level, which can make an insulator a metal. A partly filled 4f shell has several states in r²SCAN, and a calculation can end in one that is up to 0.1 eV per atom above the lowest.", "Beside the open 4f shell of trivalent Ce, Eu or Yb, the gap in r²SCAN+rVV10 usually opens at the 4f levels, and was 4 to 8 times too narrow in our tests on five oxides.", "The moment on Ce is the spin alone, without the orbital moment, which opposes the spin and is usually larger.", "r²SCAN puts the magnetic metals Cr, Fe and Co too low in energy beside many of their compounds, so this crystal's energy above the hull may be too high."], "caution": "Some of these results are doubtful; see the notes after them.", "structure": {"cell": {"a": 15.012, "c": 10.377}, "sites": [["Ce", "3a", 0, 0, 0], ["Ce", "18f", 0.0422, 0.1631, 0.3452], ["Fe", "3b", 0, 0, 0.5], ["Br", "18f", 0.0217, 0.5875, 0.1607], ["Br", "18f", 0.0495, 0.1874, 0.8411]], "relaxed_in": "r²SCAN+rVV10", "starting_structure": "a calculated one from the Alexandria database"}, "values": {"magnetic_order": "antiferromagnetic", "kind_of_order_is_decided_in_this_method": false, "net_moment_μB_per_formula_unit": 0.0, "site_moments_μB": {"Ce1": [1.43, -1.43], "Ce2": [1.29, -1.29], "Fe": [1.32, -1.32]}, "list_of_orders": [{"order": "the ground state's order (spins opposed in none of the Ce2–Ce2 pairs at 3.86 Å, none of the Ce1–Ce2 pairs at 4.23 Å, 2/3 of the Ce2–Ce2 pairs at 4.56 Å and all of the Ce2–Fe pairs at 2.73 Å)", "energy_meV_per_magnetic_atom": -14.1}, {"order": "spins opposed in none of the Ce2–Ce2 pairs at 3.86 Å, half of the Ce1–Ce2 pairs at 4.23 Å, all of the Ce2–Ce2 pairs at 4.56 Å and all of the Ce2–Fe pairs at 2.73 Å", "energy_meV_per_magnetic_atom": -11.5}, {"order": "Ce opposed to Fe (spins opposed in none of the Ce2–Ce2 pairs at 3.86 Å, none of the Ce1–Ce2 pairs at 4.23 Å, none of the Ce2–Ce2 pairs at 4.56 Å and all of the Ce2–Fe pairs at 2.73 Å)", "energy_meV_per_magnetic_atom": 0}, {"order": "Ce opposed to Fe (spins opposed in none of the Ce2–Ce2 pairs at 3.86 Å, none of the Ce1–Ce2 pairs at 4.23 Å, none of the Ce2–Ce2 pairs at 4.56 Å and all of the Ce2–Fe pairs at 2.73 Å) with another filling of the orbitals", "energy_meV_per_magnetic_atom": 6.6}]}, "ground_state": {"method": "r²SCAN+rVV10", "program": "dft", "energy_above_hull_meV_per_atom": 16}, "notes_on_the_results": {"notes": ["Its opposed spins lie so far apart that its lead over parallel ones probably comes from another filling of the orbitals, and not from their coupling, so the kind of order isn't decided.", "By their coarse meshes of k-points, the list's energies can be several meV off.", "Fe spins are opposed in 2/3 of the Fe–Fe pairs at 9.33 Å and in none at 10.38 Å. Ce spins are parallel out to 4.20 Å, and opposed in 2/3 of the Ce2–Ce2 pairs at 4.59 Å and in none at 5.45 Å.", "This is the lowest state found from 38 collinear starts. The list's distances and energies, per Ce or Fe atom, are from rougher runs with fewer k-points, on the structure to which parallel spins first relaxed. With the two compared states relaxed and with the full k-points, this state lies 74 meV per Ce or Fe atom below parallel spins. The list leaves out further states, from +1.3 up.", "This order ends lower than in the list, after a relaxation that shifts atoms by up to 0.05 Å."]}}